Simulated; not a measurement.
{"series": "A radical breaks one of a surface atom's bonds (the etchant: Cl; the atom's end groups: F₂; the atom's bonds to the solid: 2; the atom that the radical attacks: the reacting one; the earlier steps: 1 × HF; the kind of bond: one to the solid)", "what_changes": "the surface and its site", "about": "These values are gathered from the members' own records, and the series may have further members that aren't given here. A pair of members is compared in the methods that have both. The methods disagree on it if two put it in opposite orders, each by more than any stated margin, and it's otherwise too close to tell if one is within that margin. Signs are counted likewise. A percentage is null where the mean size is within the margin. Agreement between methods doesn't show that they're right.", "quantities": [{"quantity": "the barrier from the lowest earlier minimum on the surface to the saddle, in eV", "methods_and_checks": [{"for": ["amorphous SiO₂ with 4.1 F per nm²; site 1; (*O)₂SiF₂; bond to *O (a back bond)", "α-cristobalite SiO₂(101) with 4.9 F per nm²; site 1; (*O)₂SiF₂; bond to *O (a back bond)", "β-Si₃N₄(0001) with 6.0 F and 6.0 NH per nm²; site 1; (*N)₂SiF₂; bond to *N (a back bond)"], "about": "Plane-wave PAW DFT on slabs in the DFT code, with no zero-point terms. A learned potential proposed the structures, r²SCAN+rVV10 converged them, and any other method is a single point on those. For five abstractions of H from silanes and germane by H or Br atoms in the gas, whose measured activation energies are 0.03 to 0.22 eV, r²SCAN+rVV10 and HSE06-D3(BJ) gave no barrier, and CCSD(T) on r²SCAN+rVV10's paths was 67% too low, so all missed our mark. The highest step of one atom's removal didn't predict the measured activation energies of eight whole etches of Si and SiO₂, and missed our mark. Three of those, all by halogens or their atoms, had a stage for which no path to a stable product was found, and the other five were off by 0.8 eV on average (about 80%). RPBE has no dispersion term, so can put a state that dispersion binds, as it does a large adsorbed molecule, far too high. The methods' agreement is therefore also counted without it. A value “on a cluster” is a hybrid's on the slab, corrected to the named method on a cluster that is cut from it, and so isn't independent of that hybrid's."}, {"for": ["amorphous Si₃N₄ with 4.3 F and 4.3 NH per nm²; site 1; (*N)₂SiF₂; bond to *N (a back bond)"], "about": "Plane-wave PAW DFT on slabs in the DFT code, with no zero-point terms. A learned potential proposed the structures, r²SCAN+rVV10 converged them, and any other method is a single point on those. For five abstractions of H from silanes and germane by H or Br atoms in the gas, whose measured activation energies are 0.03 to 0.22 eV, r²SCAN+rVV10 and HSE06-D3(BJ) gave no barrier, and CCSD(T) on r²SCAN+rVV10's paths was 67% too low, so all missed our mark. The highest step of one atom's removal didn't predict the measured activation energies of eight whole etches of Si and SiO₂, and missed our mark. Three of those, all by halogens or their atoms, had a stage for which no path to a stable product was found, and the other five were off by 0.8 eV on average (about 80%). RPBE has no dispersion term, so can put a state that dispersion binds, as it does a large adsorbed molecule, far too high. The methods' agreement is therefore also counted without it."}], "members": [{"member": "amorphous SiO₂ with 4.1 F per nm²; site 1; (*O)₂SiF₂; bond to *O (a back bond)", "note": "Its own record lists a doubt.", "r²SCAN+rVV10": 1.28, "CCSD(T) on a cluster": 1.81, "HSE06-D3(BJ)": 1.41, "rev-vdW-DF2": 1.2, "RPBE": 1.2, "ωB97M-V": 1.53}, {"member": "amorphous Si₃N₄ with 4.3 F and 4.3 NH per nm²; site 1; (*N)₂SiF₂; bond to *N (a back bond)", "note": "Its own record lists a doubt. ", "r²SCAN+rVV10": 0.88, "HSE06-D3(BJ)": 0.97, "rev-vdW-DF2": 0.93, "RPBE": 0.79}, {"member": "α-cristobalite SiO₂(101) with 4.9 F per nm²; site 1; (*O)₂SiF₂; bond to *O (a back bond)", "note": "Its own record lists a doubt.", "r²SCAN+rVV10": 1.46, "CCSD(T) on a cluster": 2.06, "HSE06-D3(BJ)": 1.66, "rev-vdW-DF2": 1.27, "RPBE": 1.11, "ωB97M-V on a cluster": 1.8}, {"member": "β-Si₃N₄(0001) with 6.0 F and 6.0 NH per nm²; site 1; (*N)₂SiF₂; bond to *N (a back bond)", "note": "Its own record lists a doubt. Its saddle is very loose, or another motion's. It rests on a state in which the gas has taken part of an electron from the slab with no covalent bond, which semilocal DFT probably puts too low. In its product the site's dative bond has parted too.", "r²SCAN+rVV10": 0.3, "CCSD(T) on a cluster": 0.23, "HSE06-D3(BJ)": 0.14, "rev-vdW-DF2": 0.45, "RPBE": 0.13, "ωB97M-V on a cluster": 0.08}], "agreement": {"margin": 0.03, "all methods but CCSD(T) on a cluster and RPBE and ωB97M-V on a cluster": {"on_each_member's_sign": {"agree": 4, "disagree": 0}, "on_each_pair's_order": {"agree": 6, "disagree": 0}}, "all methods": {"on_each_member's_sign": {"agree": 4, "disagree": 0}, "on_each_pair's_order": {"agree": 5, "disagree": 1}}, "HSE06-D3(BJ) against r²SCAN+rVV10": {"on_each_member's_sign": {"agree": 4, "disagree": 0}, "on_each_pair's_order": {"agree": 6, "disagree": 0}, "mean_difference": 0.065, "mean_absolute_difference_as_percent_of_the_mean_size": 14.8, "mean_absolute_difference_in_changes_between_members_as_percent_of_their_mean_size": 28.9}, "rev-vdW-DF2 against r²SCAN+rVV10": {"on_each_member's_sign": {"agree": 4, "disagree": 0}, "on_each_pair's_order": {"agree": 6, "disagree": 0}, "mean_difference": -0.0175, "mean_absolute_difference_as_percent_of_the_mean_size": 12.0, "mean_absolute_difference_in_changes_between_members_as_percent_of_their_mean_size": 29.6}, "RPBE against r²SCAN+rVV10": {"on_each_member's_sign": {"agree": 4, "disagree": 0}, "on_each_pair's_order": {"agree": 5, "disagree": 1}, "mean_difference": -0.172, "mean_absolute_difference_as_percent_of_the_mean_size": 17.6, "mean_absolute_difference_in_changes_between_members_as_percent_of_their_mean_size": 22.9}, "CCSD(T) on a cluster against r²SCAN+rVV10": {"on_each_member's_sign": {"agree": 3, "disagree": 0}, "on_each_pair's_order": {"agree": 3, "disagree": 0}, "mean_difference": 0.353, "mean_absolute_difference_as_percent_of_the_mean_size": 39.5, "mean_absolute_difference_in_changes_between_members_as_percent_of_their_mean_size": 57.8}, "ωB97M-V on a cluster against r²SCAN+rVV10": {"on_each_member's_sign": {"agree": 2, "disagree": 0}, "on_each_pair's_order": {"agree": 1, "disagree": 0}, "mean_difference": 0.06, "mean_absolute_difference_as_percent_of_the_mean_size": 31.8, "mean_absolute_difference_in_changes_between_members_as_percent_of_their_mean_size": 48.3}}}, {"quantity": "the largest rise on the whole way from the reactants to the products, any desorption included, in eV", "methods_and_checks": [{"for": ["amorphous SiO₂ with 4.1 F per nm²; site 1; (*O)₂SiF₂; bond to *O (a back bond)", "α-cristobalite SiO₂(101) with 4.9 F per nm²; site 1; (*O)₂SiF₂; bond to *O (a back bond)", "β-Si₃N₄(0001) with 6.0 F and 6.0 NH per nm²; site 1; (*N)₂SiF₂; bond to *N (a back bond)"], "about": "Plane-wave PAW DFT on slabs in the DFT code, with no zero-point terms. A learned potential proposed the structures, r²SCAN+rVV10 converged them, and any other method is a single point on those. For five abstractions of H from silanes and germane by H or Br atoms in the gas, whose measured activation energies are 0.03 to 0.22 eV, r²SCAN+rVV10 and HSE06-D3(BJ) gave no barrier, and CCSD(T) on r²SCAN+rVV10's paths was 67% too low, so all missed our mark. The highest step of one atom's removal didn't predict the measured activation energies of eight whole etches of Si and SiO₂, and missed our mark. Three of those, all by halogens or their atoms, had a stage for which no path to a stable product was found, and the other five were off by 0.8 eV on average (about 80%). RPBE has no dispersion term, so can put a state that dispersion binds, as it does a large adsorbed molecule, far too high. The methods' agreement is therefore also counted without it. A value “on a cluster” is a hybrid's on the slab, corrected to the named method on a cluster that is cut from it, and so isn't independent of that hybrid's."}, {"for": ["amorphous Si₃N₄ with 4.3 F and 4.3 NH per nm²; site 1; (*N)₂SiF₂; bond to *N (a back bond)"], "about": "Plane-wave PAW DFT on slabs in the DFT code, with no zero-point terms. A learned potential proposed the structures, r²SCAN+rVV10 converged them, and any other method is a single point on those. For five abstractions of H from silanes and germane by H or Br atoms in the gas, whose measured activation energies are 0.03 to 0.22 eV, r²SCAN+rVV10 and HSE06-D3(BJ) gave no barrier, and CCSD(T) on r²SCAN+rVV10's paths was 67% too low, so all missed our mark. The highest step of one atom's removal didn't predict the measured activation energies of eight whole etches of Si and SiO₂, and missed our mark. Three of those, all by halogens or their atoms, had a stage for which no path to a stable product was found, and the other five were off by 0.8 eV on average (about 80%). RPBE has no dispersion term, so can put a state that dispersion binds, as it does a large adsorbed molecule, far too high. The methods' agreement is therefore also counted without it."}], "members": [{"member": "amorphous SiO₂ with 4.1 F per nm²; site 1; (*O)₂SiF₂; bond to *O (a back bond)", "note": "Its own record lists a doubt.", "r²SCAN+rVV10": 1.28, "CCSD(T) on a cluster": 1.81, "HSE06-D3(BJ)": 1.41, "rev-vdW-DF2": 1.23, "RPBE": 1.29, "ωB97M-V": 1.53}, {"member": "amorphous Si₃N₄ with 4.3 F and 4.3 NH per nm²; site 1; (*N)₂SiF₂; bond to *N (a back bond)", "note": "Its own record lists a doubt. ", "r²SCAN+rVV10": 0.88, "HSE06-D3(BJ)": 0.97, "rev-vdW-DF2": 0.93, "RPBE": 0.79}, {"member": "α-cristobalite SiO₂(101) with 4.9 F per nm²; site 1; (*O)₂SiF₂; bond to *O (a back bond)", "note": "Its own record lists a doubt.", "r²SCAN+rVV10": 1.46, "CCSD(T) on a cluster": 2.06, "HSE06-D3(BJ)": 1.66, "rev-vdW-DF2": 1.27, "RPBE": 1.24, "ωB97M-V on a cluster": 1.8}, {"member": "β-Si₃N₄(0001) with 6.0 F and 6.0 NH per nm²; site 1; (*N)₂SiF₂; bond to *N (a back bond)", "note": "Its own record lists a doubt. Its saddle is very loose, or another motion's. It rests on a state in which the gas has taken part of an electron from the slab with no covalent bond, which semilocal DFT probably puts too low. In its product the site's dative bond has parted too.", "r²SCAN+rVV10": 0.3, "CCSD(T) on a cluster": 0.28, "HSE06-D3(BJ)": 0.14, "rev-vdW-DF2": 0.45, "RPBE": 0.13, "ωB97M-V on a cluster": 0.12}], "agreement": {"margin": 0.03, "all methods but CCSD(T) on a cluster and RPBE and ωB97M-V on a cluster": {"on_each_member's_sign": {"agree": 4, "disagree": 0}, "on_each_pair's_order": {"agree": 6, "disagree": 0}}, "all methods": {"on_each_member's_sign": {"agree": 4, "disagree": 0}, "on_each_pair's_order": {"agree": 5, "disagree": 1}}, "HSE06-D3(BJ) against r²SCAN+rVV10": {"on_each_member's_sign": {"agree": 4, "disagree": 0}, "on_each_pair's_order": {"agree": 6, "disagree": 0}, "mean_difference": 0.065, "mean_absolute_difference_as_percent_of_the_mean_size": 14.8, "mean_absolute_difference_in_changes_between_members_as_percent_of_their_mean_size": 28.9}, "rev-vdW-DF2 against r²SCAN+rVV10": {"on_each_member's_sign": {"agree": 4, "disagree": 0}, "on_each_pair's_order": {"agree": 6, "disagree": 0}, "mean_difference": -0.01, "mean_absolute_difference_as_percent_of_the_mean_size": 11.2, "mean_absolute_difference_in_changes_between_members_as_percent_of_their_mean_size": 28.9}, "RPBE against r²SCAN+rVV10": {"on_each_member's_sign": {"agree": 4, "disagree": 0}, "on_each_pair's_order": {"agree": 5, "disagree": 1}, "mean_difference": -0.117, "mean_absolute_difference_as_percent_of_the_mean_size": 12.5, "mean_absolute_difference_in_changes_between_members_as_percent_of_their_mean_size": 19.8}, "CCSD(T) on a cluster against r²SCAN+rVV10": {"on_each_member's_sign": {"agree": 3, "disagree": 0}, "on_each_pair's_order": {"agree": 3, "disagree": 0}, "mean_difference": 0.37, "mean_absolute_difference_as_percent_of_the_mean_size": 37.8, "mean_absolute_difference_in_changes_between_members_as_percent_of_their_mean_size": 53.4}, "ωB97M-V on a cluster against r²SCAN+rVV10": {"on_each_member's_sign": {"agree": 2, "disagree": 0}, "on_each_pair's_order": {"agree": 1, "disagree": 0}, "mean_difference": 0.08, "mean_absolute_difference_as_percent_of_the_mean_size": 29.5, "mean_absolute_difference_in_changes_between_members_as_percent_of_their_mean_size": 44.8}}}, {"quantity": "the saddle's energy from the gas, in eV", "methods_and_checks": [{"for": ["amorphous SiO₂ with 4.1 F per nm²; site 1; (*O)₂SiF₂; bond to *O (a back bond)", "α-cristobalite SiO₂(101) with 4.9 F per nm²; site 1; (*O)₂SiF₂; bond to *O (a back bond)", "β-Si₃N₄(0001) with 6.0 F and 6.0 NH per nm²; site 1; (*N)₂SiF₂; bond to *N (a back bond)"], "about": "Plane-wave PAW DFT on slabs in the DFT code, with no zero-point terms. A learned potential proposed the structures, r²SCAN+rVV10 converged them, and any other method is a single point on those. For five abstractions of H from silanes and germane by H or Br atoms in the gas, whose measured activation energies are 0.03 to 0.22 eV, r²SCAN+rVV10 and HSE06-D3(BJ) gave no barrier, and CCSD(T) on r²SCAN+rVV10's paths was 67% too low, so all missed our mark. The highest step of one atom's removal didn't predict the measured activation energies of eight whole etches of Si and SiO₂, and missed our mark. Three of those, all by halogens or their atoms, had a stage for which no path to a stable product was found, and the other five were off by 0.8 eV on average (about 80%). RPBE has no dispersion term, so can put a state that dispersion binds, as it does a large adsorbed molecule, far too high. The methods' agreement is therefore also counted without it. A value “on a cluster” is a hybrid's on the slab, corrected to the named method on a cluster that is cut from it, and so isn't independent of that hybrid's."}, {"for": ["amorphous Si₃N₄ with 4.3 F and 4.3 NH per nm²; site 1; (*N)₂SiF₂; bond to *N (a back bond)"], "about": "Plane-wave PAW DFT on slabs in the DFT code, with no zero-point terms. A learned potential proposed the structures, r²SCAN+rVV10 converged them, and any other method is a single point on those. For five abstractions of H from silanes and germane by H or Br atoms in the gas, whose measured activation energies are 0.03 to 0.22 eV, r²SCAN+rVV10 and HSE06-D3(BJ) gave no barrier, and CCSD(T) on r²SCAN+rVV10's paths was 67% too low, so all missed our mark. The highest step of one atom's removal didn't predict the measured activation energies of eight whole etches of Si and SiO₂, and missed our mark. Three of those, all by halogens or their atoms, had a stage for which no path to a stable product was found, and the other five were off by 0.8 eV on average (about 80%). RPBE has no dispersion term, so can put a state that dispersion binds, as it does a large adsorbed molecule, far too high. The methods' agreement is therefore also counted without it."}], "members": [{"member": "amorphous SiO₂ with 4.1 F per nm²; site 1; (*O)₂SiF₂; bond to *O (a back bond)", "note": "Its own record lists a doubt.", "r²SCAN+rVV10": 0.91, "CCSD(T) on a cluster": 1.51, "HSE06-D3(BJ)": 1.11, "rev-vdW-DF2": 0.85, "RPBE": 1.29, "ωB97M-V": 1.22}, {"member": "amorphous Si₃N₄ with 4.3 F and 4.3 NH per nm²; site 1; (*N)₂SiF₂; bond to *N (a back bond)", "note": "Its own record lists a doubt. ", "r²SCAN+rVV10": -0.11, "HSE06-D3(BJ)": 0.1, "rev-vdW-DF2": -0.11, "RPBE": 0.28}, {"member": "α-cristobalite SiO₂(101) with 4.9 F per nm²; site 1; (*O)₂SiF₂; bond to *O (a back bond)", "note": "Its own record lists a doubt.", "r²SCAN+rVV10": 1.22, "CCSD(T) on a cluster": 1.94, "HSE06-D3(BJ)": 1.49, "rev-vdW-DF2": 1.05, "RPBE": 1.24, "ωB97M-V on a cluster": 1.64}, {"member": "β-Si₃N₄(0001) with 6.0 F and 6.0 NH per nm²; site 1; (*N)₂SiF₂; bond to *N (a back bond)", "note": "Its own record lists a doubt. Its saddle is very loose, or another motion's. In its product the site's dative bond has parted too.", "r²SCAN+rVV10": -0.23, "CCSD(T) on a cluster": 0.28, "HSE06-D3(BJ)": 0.03, "rev-vdW-DF2": -0.26, "RPBE": -0.06, "ωB97M-V on a cluster": 0.12}], "agreement": {"margin": 0.03, "all methods but CCSD(T) on a cluster and RPBE and ωB97M-V on a cluster": {"on_each_member's_sign": {"agree": 2, "disagree": 1, "too_close_to_tell": 1}, "on_each_pair's_order": {"agree": 6, "disagree": 0}}, "all methods": {"on_each_member's_sign": {"agree": 2, "disagree": 2}, "on_each_pair's_order": {"agree": 5, "disagree": 1}}, "HSE06-D3(BJ) against r²SCAN+rVV10": {"on_each_member's_sign": {"agree": 2, "disagree": 1, "too_close_to_tell": 1}, "on_each_pair's_order": {"agree": 6, "disagree": 0}, "mean_difference": 0.235, "mean_absolute_difference_as_percent_of_the_mean_size": 38.1, "mean_absolute_difference_in_changes_between_members_as_percent_of_their_mean_size": 4.8}, "rev-vdW-DF2 against r²SCAN+rVV10": {"on_each_member's_sign": {"agree": 4, "disagree": 0}, "on_each_pair's_order": {"agree": 6, "disagree": 0}, "mean_difference": -0.065, "mean_absolute_difference_as_percent_of_the_mean_size": 10.5, "mean_absolute_difference_in_changes_between_members_as_percent_of_their_mean_size": 10.1}, "RPBE against r²SCAN+rVV10": {"on_each_member's_sign": {"agree": 3, "disagree": 1}, "on_each_pair's_order": {"agree": 5, "disagree": 1}, "mean_difference": 0.24, "mean_absolute_difference_as_percent_of_the_mean_size": 38.9, "mean_absolute_difference_in_changes_between_members_as_percent_of_their_mean_size": 24.6}, "CCSD(T) on a cluster against r²SCAN+rVV10": {"on_each_member's_sign": {"agree": 2, "disagree": 1}, "on_each_pair's_order": {"agree": 3, "disagree": 0}, "mean_difference": 0.61, "mean_absolute_difference_as_percent_of_the_mean_size": 77.5, "mean_absolute_difference_in_changes_between_members_as_percent_of_their_mean_size": 14.5}, "ωB97M-V on a cluster against r²SCAN+rVV10": {"on_each_member's_sign": {"agree": 1, "disagree": 1}, "on_each_pair's_order": {"agree": 1, "disagree": 0}, "mean_difference": 0.385, "mean_absolute_difference_as_percent_of_the_mean_size": 53.1, "mean_absolute_difference_in_changes_between_members_as_percent_of_their_mean_size": 4.8}}}, {"quantity": "the adsorption energy, in eV", "methods_and_checks": [{"for": ["amorphous SiO₂ with 4.1 F per nm²; site 1; (*O)₂SiF₂; bond to *O (a back bond)", "α-cristobalite SiO₂(101) with 4.9 F per nm²; site 1; (*O)₂SiF₂; bond to *O (a back bond)", "β-Si₃N₄(0001) with 6.0 F and 6.0 NH per nm²; site 1; (*N)₂SiF₂; bond to *N (a back bond)"], "about": "Plane-wave PAW DFT on slabs in the DFT code, with no zero-point terms. A learned potential proposed the structures, r²SCAN+rVV10 converged them, and any other method is a single point on those. For five abstractions of H from silanes and germane by H or Br atoms in the gas, whose measured activation energies are 0.03 to 0.22 eV, r²SCAN+rVV10 and HSE06-D3(BJ) gave no barrier, and CCSD(T) on r²SCAN+rVV10's paths was 67% too low, so all missed our mark. The highest step of one atom's removal didn't predict the measured activation energies of eight whole etches of Si and SiO₂, and missed our mark. Three of those, all by halogens or their atoms, had a stage for which no path to a stable product was found, and the other five were off by 0.8 eV on average (about 80%). RPBE has no dispersion term, so can put a state that dispersion binds, as it does a large adsorbed molecule, far too high. The methods' agreement is therefore also counted without it. A value “on a cluster” is a hybrid's on the slab, corrected to the named method on a cluster that is cut from it, and so isn't independent of that hybrid's."}, {"for": ["amorphous Si₃N₄ with 4.3 F and 4.3 NH per nm²; site 1; (*N)₂SiF₂; bond to *N (a back bond)"], "about": "Plane-wave PAW DFT on slabs in the DFT code, with no zero-point terms. A learned potential proposed the structures, r²SCAN+rVV10 converged them, and any other method is a single point on those. For five abstractions of H from silanes and germane by H or Br atoms in the gas, whose measured activation energies are 0.03 to 0.22 eV, r²SCAN+rVV10 and HSE06-D3(BJ) gave no barrier, and CCSD(T) on r²SCAN+rVV10's paths was 67% too low, so all missed our mark. The highest step of one atom's removal didn't predict the measured activation energies of eight whole etches of Si and SiO₂, and missed our mark. Three of those, all by halogens or their atoms, had a stage for which no path to a stable product was found, and the other five were off by 0.8 eV on average (about 80%). RPBE has no dispersion term, so can put a state that dispersion binds, as it does a large adsorbed molecule, far too high. The methods' agreement is therefore also counted without it."}], "members": [{"member": "amorphous SiO₂ with 4.1 F per nm²; site 1; (*O)₂SiF₂; bond to *O (a back bond)", "note": "Its own record lists a doubt.", "r²SCAN+rVV10": -0.37, "CCSD(T) on a cluster": -0.3, "HSE06-D3(BJ)": -0.3, "rev-vdW-DF2": -0.36, "RPBE": 0.08, "ωB97M-V": -0.31}, {"member": "amorphous Si₃N₄ with 4.3 F and 4.3 NH per nm²; site 1; (*N)₂SiF₂; bond to *N (a back bond)", "note": "Its own record lists a doubt. ", "r²SCAN+rVV10": -0.99, "HSE06-D3(BJ)": -0.87, "rev-vdW-DF2": -1.04, "RPBE": -0.52}, {"member": "α-cristobalite SiO₂(101) with 4.9 F per nm²; site 1; (*O)₂SiF₂; bond to *O (a back bond)", "note": "Its own record lists a doubt.", "r²SCAN+rVV10": -0.24, "CCSD(T) on a cluster": -0.12, "HSE06-D3(BJ)": -0.17, "rev-vdW-DF2": -0.22, "RPBE": 0.13, "ωB97M-V on a cluster": -0.16}, {"member": "β-Si₃N₄(0001) with 6.0 F and 6.0 NH per nm²; site 1; (*N)₂SiF₂; bond to *N (a back bond)", "note": "Its own record lists a doubt. It rests on a state in which the gas has taken part of an electron from the slab with no covalent bond, which semilocal DFT probably puts too low. In its product the site's dative bond has parted too.", "r²SCAN+rVV10": -0.52, "CCSD(T) on a cluster": 0.05, "HSE06-D3(BJ)": -0.11, "rev-vdW-DF2": -0.7, "RPBE": -0.19, "ωB97M-V on a cluster": 0.04}], "agreement": {"margin": 0.03, "all methods but CCSD(T) on a cluster and RPBE and ωB97M-V on a cluster": {"on_each_member's_sign": {"agree": 4, "disagree": 0}, "on_each_pair's_order": {"agree": 4, "disagree": 2}}, "all methods": {"on_each_member's_sign": {"agree": 1, "disagree": 3}, "on_each_pair's_order": {"agree": 4, "disagree": 2}}, "HSE06-D3(BJ) against r²SCAN+rVV10": {"on_each_member's_sign": {"agree": 4, "disagree": 0}, "on_each_pair's_order": {"agree": 4, "disagree": 2}, "mean_difference": 0.168, "mean_absolute_difference_as_percent_of_the_mean_size": 31.6, "mean_absolute_difference_in_changes_between_members_as_percent_of_their_mean_size": 44.6}, "rev-vdW-DF2 against r²SCAN+rVV10": {"on_each_member's_sign": {"agree": 4, "disagree": 0}, "on_each_pair's_order": {"agree": 6, "disagree": 0}, "mean_difference": -0.05, "mean_absolute_difference_as_percent_of_the_mean_size": 12.3, "mean_absolute_difference_in_changes_between_members_as_percent_of_their_mean_size": 27.5}, "RPBE against r²SCAN+rVV10": {"on_each_member's_sign": {"agree": 2, "disagree": 2}, "on_each_pair's_order": {"agree": 6, "disagree": 0}, "mean_difference": 0.405, "mean_absolute_difference_as_percent_of_the_mean_size": 76.4, "mean_absolute_difference_in_changes_between_members_as_percent_of_their_mean_size": 20.8}, "CCSD(T) on a cluster against r²SCAN+rVV10": {"on_each_member's_sign": {"agree": 2, "disagree": 1}, "on_each_pair's_order": {"agree": 1, "disagree": 2}, "mean_difference": 0.253, "mean_absolute_difference_as_percent_of_the_mean_size": 67.3, "mean_absolute_difference_in_changes_between_members_as_percent_of_their_mean_size": 178.6}, "ωB97M-V on a cluster against r²SCAN+rVV10": {"on_each_member's_sign": {"agree": 1, "disagree": 1}, "on_each_pair's_order": {"agree": 0, "disagree": 1}, "mean_difference": 0.32, "mean_absolute_difference_as_percent_of_the_mean_size": 84.2, "mean_absolute_difference_in_changes_between_members_as_percent_of_their_mean_size": 171.4}}}, {"quantity": "the reaction energy, in eV", "methods_and_checks": [{"for": ["amorphous SiO₂ with 4.1 F per nm²; site 1; (*O)₂SiF₂; bond to *O (a back bond)", "α-cristobalite SiO₂(101) with 4.9 F per nm²; site 1; (*O)₂SiF₂; bond to *O (a back bond)", "β-Si₃N₄(0001) with 6.0 F and 6.0 NH per nm²; site 1; (*N)₂SiF₂; bond to *N (a back bond)"], "about": "Plane-wave PAW DFT on slabs in the DFT code, with no zero-point terms. A learned potential proposed the structures, r²SCAN+rVV10 converged them, and any other method is a single point on those. For five abstractions of H from silanes and germane by H or Br atoms in the gas, whose measured activation energies are 0.03 to 0.22 eV, r²SCAN+rVV10 and HSE06-D3(BJ) gave no barrier, and CCSD(T) on r²SCAN+rVV10's paths was 67% too low, so all missed our mark. The highest step of one atom's removal didn't predict the measured activation energies of eight whole etches of Si and SiO₂, and missed our mark. Three of those, all by halogens or their atoms, had a stage for which no path to a stable product was found, and the other five were off by 0.8 eV on average (about 80%). RPBE has no dispersion term, so can put a state that dispersion binds, as it does a large adsorbed molecule, far too high. The methods' agreement is therefore also counted without it. A value “on a cluster” is a hybrid's on the slab, corrected to the named method on a cluster that is cut from it, and so isn't independent of that hybrid's."}, {"for": ["amorphous Si₃N₄ with 4.3 F and 4.3 NH per nm²; site 1; (*N)₂SiF₂; bond to *N (a back bond)"], "about": "Plane-wave PAW DFT on slabs in the DFT code, with no zero-point terms. A learned potential proposed the structures, r²SCAN+rVV10 converged them, and any other method is a single point on those. For five abstractions of H from silanes and germane by H or Br atoms in the gas, whose measured activation energies are 0.03 to 0.22 eV, r²SCAN+rVV10 and HSE06-D3(BJ) gave no barrier, and CCSD(T) on r²SCAN+rVV10's paths was 67% too low, so all missed our mark. The highest step of one atom's removal didn't predict the measured activation energies of eight whole etches of Si and SiO₂, and missed our mark. Three of those, all by halogens or their atoms, had a stage for which no path to a stable product was found, and the other five were off by 0.8 eV on average (about 80%). RPBE has no dispersion term, so can put a state that dispersion binds, as it does a large adsorbed molecule, far too high. The methods' agreement is therefore also counted without it."}], "members": [{"member": "amorphous SiO₂ with 4.1 F per nm²; site 1; (*O)₂SiF₂; bond to *O (a back bond)", "note": "Its own record lists a doubt. It's to the lowest product found, which is at another bond or site than the path. The path's own is +0.88 eV in r²SCAN+rVV10.", "r²SCAN+rVV10": 0.83, "CCSD(T) on a cluster": 1.23, "HSE06-D3(BJ)": 0.96, "rev-vdW-DF2": 0.91, "RPBE": 1.14, "ωB97M-V": 1.01}, {"member": "amorphous Si₃N₄ with 4.3 F and 4.3 NH per nm²; site 1; (*N)₂SiF₂; bond to *N (a back bond)", "note": "Its own record lists a doubt. It's to the lowest product found, which is at another bond or site than the path. The path's own is -0.11 eV in r²SCAN+rVV10.", "r²SCAN+rVV10": -0.85, "HSE06-D3(BJ)": -0.67, "rev-vdW-DF2": -0.77, "RPBE": -0.65}, {"member": "α-cristobalite SiO₂(101) with 4.9 F per nm²; site 1; (*O)₂SiF₂; bond to *O (a back bond)", "note": "Its own record lists a doubt.", "r²SCAN+rVV10": 0.86, "CCSD(T) on a cluster": 1.24, "HSE06-D3(BJ)": 0.94, "rev-vdW-DF2": 0.86, "RPBE": 0.84, "ωB97M-V on a cluster": 1.03}, {"member": "β-Si₃N₄(0001) with 6.0 F and 6.0 NH per nm²; site 1; (*N)₂SiF₂; bond to *N (a back bond)", "note": "Its own record lists a doubt. It's to the lowest product found. The path's own is -0.83 eV in r²SCAN+rVV10. The lowest product also has Si85–N99 parted, which its energy includes.", "r²SCAN+rVV10": -0.85, "CCSD(T) on a cluster": -0.4, "HSE06-D3(BJ)": -0.56, "rev-vdW-DF2": -0.85, "RPBE": -0.95, "ωB97M-V on a cluster": -0.48}], "agreement": {"margin": 0.03, "all methods but CCSD(T) on a cluster and RPBE and ωB97M-V on a cluster": {"on_each_member's_sign": {"agree": 4, "disagree": 0}, "on_each_pair's_order": {"agree": 4, "disagree": 1, "too_close_to_tell": 1}}, "all methods": {"on_each_member's_sign": {"agree": 4, "disagree": 0}, "on_each_pair's_order": {"agree": 4, "disagree": 1, "too_close_to_tell": 1}}, "HSE06-D3(BJ) against r²SCAN+rVV10": {"on_each_member's_sign": {"agree": 4, "disagree": 0}, "on_each_pair's_order": {"agree": 4, "disagree": 0, "too_close_to_tell": 2}, "mean_difference": 0.17, "mean_absolute_difference_as_percent_of_the_mean_size": 20.1, "mean_absolute_difference_in_changes_between_members_as_percent_of_their_mean_size": 10.0}, "rev-vdW-DF2 against r²SCAN+rVV10": {"on_each_member's_sign": {"agree": 4, "disagree": 0}, "on_each_pair's_order": {"agree": 4, "disagree": 0, "too_close_to_tell": 2}, "mean_difference": 0.04, "mean_absolute_difference_as_percent_of_the_mean_size": 4.7, "mean_absolute_difference_in_changes_between_members_as_percent_of_their_mean_size": 4.7}, "RPBE against r²SCAN+rVV10": {"on_each_member's_sign": {"agree": 4, "disagree": 0}, "on_each_pair's_order": {"agree": 4, "disagree": 0, "too_close_to_tell": 2}, "mean_difference": 0.0975, "mean_absolute_difference_as_percent_of_the_mean_size": 18.6, "mean_absolute_difference_in_changes_between_members_as_percent_of_their_mean_size": 21.3}, "CCSD(T) on a cluster against r²SCAN+rVV10": {"on_each_member's_sign": {"agree": 3, "disagree": 0}, "on_each_pair's_order": {"agree": 2, "disagree": 0, "too_close_to_tell": 1}, "mean_difference": 0.41, "mean_absolute_difference_as_percent_of_the_mean_size": 48.4, "mean_absolute_difference_in_changes_between_members_as_percent_of_their_mean_size": 4.1}, "ωB97M-V on a cluster against r²SCAN+rVV10": {"on_each_member's_sign": {"agree": 2, "disagree": 0}, "on_each_pair's_order": {"agree": 1, "disagree": 0}, "mean_difference": 0.27, "mean_absolute_difference_as_percent_of_the_mean_size": 31.6, "mean_absolute_difference_in_changes_between_members_as_percent_of_their_mean_size": 11.7}}}]}